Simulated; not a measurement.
{"formula": "Sc5Mg4", "space_group": "I4/mmm", "property": "Bader charges", "method": {"name": "r²SCAN, with Bader's analysis of the density", "program": "our DFT code", "known_error": "In our tests on over 100 crystals, our DFT code's and VASP's mean charges of an element differed by 0.01 e in the median, and by about 0.3 e at most, in perchlorates, where our DFT code's match a calculation with all the electrons."}, "notes": ["Sites are numbered by element in the order of the structure's list, and are given only where an element's atoms differ by 0.05 e or more.", "A Bader charge is not an oxidation state: in a salt it's usually smaller, and in an alloy it also counts how the atoms share the space.", "Our own script averages the atoms' charges, and gives any maximum of the density on a bond between two like atoms of a non-metal or metalloid to those atoms.", "Electrons between the atoms, as in an electride, count as an atom's unless the density has a maximum there.", "The remaining notes are on the crystal's structure and ground state.", "r²SCAN can give a metal moments that are too large, or that the real one lacks, and can choose the wrong order."], "caution": "The crystal's structure or ground state is in some doubt; see the notes after the results.", "structure": {"cell": {"a": 9.601, "c": 4.67}, "sites": [["Sc", "2a", 0, 0, 0], ["Sc", "8h", 0.3352, 0.3352, 0], ["Mg", "8i", 0.3367, 0, 0]], "relaxed_in": "r²SCAN", "starting_structure": "a calculated one from the Alexandria database"}, "values": {"mean_charges_e": {"Sc": 0.31, "Mg": -0.39}, "charges_of_unlike_sites_e": {"Sc1": 0.72, "Sc2": 0.21}, "mean_basin_volumes_Å3": {"Sc": 22.9, "Mg": 25.2}}, "ground_state": {"method": "r²SCAN", "program": "our DFT code", "energy_above_hull_meV_per_atom": 46, "magnetic_order": "antiferromagnetic", "kind_of_order_is_decided_in_this_method": false}, "notes_on_the_results": {"notes": ["The remaining notes are on the crystal's structure and ground state.", "The magnetic order is undecided, since the lowest states are too close to rank with confidence."]}, "run_times": {"this_property": ["Our DFT code, r²SCAN single point with Bader charges (18 atoms, 324 k-points, spin-polarised): 58 s on 16 vCPUs (AMD EPYC)."]}}